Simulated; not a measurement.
{"formula": "Tl2PdBr3F", "space_group": "Amm2", "property": "spin–orbit splittings at the band edges", "method": {"name": "r²SCAN with spin–orbit coupling", "program": "dft", "known_error": "In our tests on 11 semiconductors with no atom heavier than tellurium, r²SCAN's split-off energies were typically 5% under the measured ones (in Carrier and Wei, arXiv:cond-mat/0403409), while its gaps are usually too narrow, and its spin splittings have had only one test against measurement (Sakano et al., arXiv:1205.3005)."}, "notes": ["The bands, and so the gap, were made self-consistent with spin–orbit coupling, with no atom moved.", "Coordinates of k are in the reciprocal axes of the conventional cell."], "caution": "Some of these results are doubtful; see the notes after them.", "structure": {"cell": {"a": 4.049, "b": 8.909, "c": 10.905}, "sites": [["Tl", "4d", 0, 0.2063, 0], ["Pd", "2b", 0.5, 0, 0.247], ["Br", "2b", 0.5, 0, 0.4662], ["Br", "4e", 0.5, 0.225, 0.7448], ["F", "2b", 0.5, 0, 0.0601]], "relaxed_in": "r²SCAN+rVV10", "starting_structure": "a calculated one, made by putting other elements into a structure from the Materials Project or the Crystallography Open Database and relaxing it with the learned potential PET-OMat"}, "values": {"r²SCAN_gap_without_the_coupling_eV": 0.83, "r²SCAN_gap_with_the_coupling_eV": 0.78, "valence_top_at": "Γ", "conduction_bottom_at": "zone-boundary point k = (0, 0, 1)", "valence_spin_splitting_meV": 0, "valence_spin_splitting_coefficient_α_eV_Å": "under 0.05", "conduction_spin_splitting_meV": 0, "conduction_spin_splitting_coefficient_α_eV_Å": 0.05}, "ground_state": {"method": "r²SCAN+rVV10", "program": "dft", "energy_above_hull_meV_per_atom": 21, "magnetic_order": "none"}, "notes_on_the_results": {"notes": ["r²SCAN's gap with the coupling, 0.78 eV, is well under HSE06's with spin–orbit coupling, 1.57, which can make the spin splittings many times too large.", "Without the coupling, neither edge is a threefold level that lies clear of the other bands, so no split-off energy is given.", "Spins at the valence edge: the band's two branches lie within 1 meV of each other. Near Γ they have no splitting that is linear in k, or one with a coefficient under 0.05 eV Å. The fit gives about 0.034, which is too small to be resolved here.", "Spins at the conduction edge: the band's two branches lie within 1 meV of each other. Near the zone-boundary point k = (0, 0, 1) they part by 2αk, with a linear coefficient α of 0.05 eV Å along [1 0 0], under 0.05 along [0 1 0], and next to nothing at right angles to both. The spins circle round the point at right angles to k, in Rashba's pattern. Their component along any one axis makes up at most 76% of their squared length, with each direction of k weighted by its splitting squared. Rashba's pattern makes up 93% of the spins' squared length, with the same weights.", "The remaining notes are on the crystal's structure and ground state.", "In our tests on compounds of Rh, Ir, Pd, Pt or Au with oxygen or a halogen, so narrow a gap in r²SCAN+rVV10 was typically 45 to 65% narrower than HSE06's, which may itself be too wide."]}, "run_times": {"this_property": ["r²SCAN single point, 2 runs (7 atoms): 7 s (54 k-points) and 30 s (216 k-points) on 4 vCPUs (Intel Xeon).", "r²SCAN single point with band energies, 3 runs (7 atoms, 120 k-points): from 11 s (bands at 7 k-points) to 19 s (bands at 113 k-points) on 4 vCPUs (Intel Xeon), summing to 43 s.", "r²SCAN+SOC single point with band energies (7 atoms, 72 k-points, with a search for the band edges over many further k-points): 30 s on 16 vCPUs (Intel Xeon).", "Together these used 13 vCPU-minutes."]}}